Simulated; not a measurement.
{"property": "core-level binding energies and their shifts (XPS)", "surface": "bare Ir(111)", "species": "What this step leaves on the surface.", "step": "Dissociative adsorption, on bare Ir(111): Ti(NMe₂)₄ dissociates at its bond to NMe₂", "equation": "Ti(NMe₂)₄ → Ti(NMe₂)₃* + NMe₂*", "notation": "A star marks what is bound to the surface. NMe₂ is dimethylamido.", "molecules": ["Ti(NMe₂)₄, tetrakis(dimethylamido)titanium (TDMAT)"], "structure_from": "r²SCAN+rVV10 in our DFT code relaxed it, after a search with a learned potential. In that functional the step's energy is -3.97 eV, where a negative one is downhill. That doesn't show that the step occurs, and the product may have lower forms.", "series": ["Core levels after a step on several surfaces: Ti(NMe₂)₄ dissociates at its bond to NMe₂, changing the surface", "Core levels after a step on bare Ir(111): M(NMe₂)₄ dissociates at its bond to NMe₂, changing the central atom M", "Core levels after a step on bare Ir(111): TiL₄ dissociates at its bond to L, changing the ligand L", "Core levels after a step on bare Ir(111): Ti(NMe₂)₄ loses one NMe₂ after another, the first as it arrives from the gas, changing the number of ligands already lost"], "slab": "The slab was cut from the bulk crystal, with 4 atomic layers. The lowest 2 are held at the bulk's places. Here its cell has 64 Ir, Ti, 8 C, 4 N and 24 H in all, on 1.02 nm², which makes 0.98 of the added species per nm².", "definition": "A binding energy is the energy that takes one electron out of that atom's core shell, with the other electrons relaxed and the nuclei held, as in the main line of an X-ray photoelectron spectrum (XPS). It counts from the Fermi level. For a shift from a gas, the clean face's work function is added. A shift is this line less the other, so that a positive one is a higher binding energy. Its initial-state part is the change in the depth of the shell's Kohn–Sham level without a hole, and its final-state part is the rest, which is negative where the hole is better screened. Satellites, multiplets and vibrations are left out.", "method": "Plane-wave PAW DFT in VASP 6.6.1, in r²SCAN, RPBE and PBEsol, all on that one structure, with a cutoff of 450 eV, real-space projectors, Gaussian smearing of 0.15 eV, a shifted 3×3 mesh, and the Coulomb kernel cut off across the vacuum. The PAW files are Ir, Ti_sv, C, N_GW and H. Each energy is the difference of two self-consistent total energies, with and without the hole (ΔSCF). The hole is spherical and has no spin, and the rest of the core is frozen. The runs have no spin. The electron goes to the Fermi level. Our own classical correction, for a charge and its mirror image with the calculated dipole, takes out the repulsion of the hole's periodic images. Charges are Bader's, from critic2, and count the hole's own. They're only a rough guide to a shift, since a hole makes its atom's basin swell, and the border between two atoms of one element moves easily. So a species' gain of Bader electrons overstates what the hole draws from the slab, most of all where its atom is bonded to the surface. A bond here is a distance within about 0.4 Å of the sum of two covalent radii.", "scale": "The calculation gives only differences, so each functional is made to match one measured line of each element, which no shift depends on: Ti 2p3/2 at 453.8 eV from the Fermi level in titanium (as given by the X-Ray Data Booklet); N 1s at 405.52 eV in NH3 gas (as given by Jana and Herbert, 2023); C 1s at 290.84 eV in CH4 gas (as given by Wang and Chong, 2025); Ir 4f7/2 at 60.8 eV from the Fermi level in iridium (as given by the X-Ray Data Booklet).", "known_errors": "Our lab check was on faces of metals, clean and with atoms or small molecules. r²SCAN missed 19 measured shifts of the substrate's own top atoms by 0.07 eV on average, or 20% of their mean size (RPBE by 0.06 eV and PBEsol by 0.06 eV), and by 0.1 at most, and had the right sign in 15 of the 15 of 0.2 eV or more. It missed 34 binding energies by 0.20 eV on average, or 0.05% (RPBE by 0.26 eV and PBEsol by 0.27 eV), and by 0.7 at most. In a change of those from one species or surface to another it missed by 0.29 eV, or 23% of the changes' mean size. That met our own marks. It had no case like this one, with such a species on this sort of substrate, so these values' errors may be larger. A transition metal's own line in a compound is less sure: r²SCAN missed 6 measured shifts of Ti, Cr, Fe and Co between gases by 0.45 eV on average, or 18% (HSE06 by 0.30 eV). The scale of Ti is set in a metallic crystal, and carries over to other materials less well. On such scales r²SCAN's binding energies of gases were off from measurements by -0.1 to +0.1 eV for Sn, -1.2 to -0.3 eV for Ti, -1.1 to -0.3 eV for Cr, +0.3 to +0.4 eV for Fe and +0.2 to +0.9 eV for Co (at most 0.3%), and no other element was tested. A distance between such a line and another element's has that error too, and shifts between like compounds should be surer. On the molecules by which we chose the PAW files, r²SCAN's shifts differed on average from those of all-electron PySCF, whose whole core relaxes, by 0.09 eV for Ti (3%; 3 molecules; 0.10 eV in the final-state part alone), 0.04 eV for N (1%; 8 molecules; 0.02 eV in the final-state part alone) and 0.05 eV for C (1%; 10 molecules; 0.03 eV in the final-state part alone). No all-electron calculation has tested the frozen core of Ir. In tests on Al, Cu or Ru, a line moved by 0.02 eV on average and 0.07 at most with the holes twice as far apart, at the same coverage (6 holes, in PBEsol); by 0.01 eV on average and 0.02 at most with a finer k-mesh (6 holes, in PBEsol); by 0.04 eV on average and 0.14 at most with a cutoff of 600 eV and exact projectors (6 holes, in r²SCAN). At the top of a tall species the holes' distance moved one by 0.11 eV. No thicker slab of a metal was tested. No shift of a surface species from a free molecule was checked against measurements, and such a one also has the error of the face's vacuum level. The lines are for this coverage, and include the field of the species in the other cells. In three PBEsol tests outside metals, a quarter of the coverage moved a line by 0.14 to 0.37 eV, or 14 to 27% of the species' change to the vacuum level. A line also depends on its structure: bonds 0.02 Å shorter moved one molecule's Hf 4f by 0.22 eV.", "substrate": {"about": "Its own lines are of a hole in a supercell of 64 atoms of the bulk crystal, at the slab's calculated lattice. The scales' crystals have lattices of their own, so even a pure metal's line can differ a little from the one that sets its scale.", "binding_energy_eV": {"Ir 4f7/2": {"r²SCAN": 60.81, "RPBE": 60.81, "PBEsol": 60.81}}, "clean_face's_work_function_eV": {"r²SCAN": 5.56, "RPBE": 5.35, "PBEsol": 5.64}, "work_function_with_the_species_in_r²SCAN_eV": 3.3}, "lines": [{"line": "Ti 2p3/2", "atom": "Ti1", "which_is": "Ti in C6H18N3Ti, bonded to 3 N, and to 3 Ir of the surface", "atoms_like_it_with_itself": 1, "bond_lengths_ang": {"N": [1.92, 2.03, 2.04], "surface Ir": [2.47, 2.69, 2.72]}, "height_over_the_clean_face's_outermost_heavy_atom_ang": 2.2, "doubt": "So cases with and without spin compare poorly.", "binding_energy_eV": {"RPBE": 454.75, "PBEsol": 454.7}, "shifts": [{"from": "free Ti(NMe2)4's Ti bonded to 4 N", "eV": {"RPBE": -0.29, "PBEsol": 0.04}, "initial-state_part_in_r²SCAN_eV": 2.5, "final-state_part_in_r²SCAN_eV": -2.68}], "in_r²SCAN": {"bader_charge_without_and_with_the_hole_e": [1.83, 1.47], "species'_gain_of_bader_electrons_with_the_hole": 1.14, "correction_for_the_hole's_images_already_included_eV": 0.0}}, {"line": "N 1s", "atom": "N2", "which_is": "N in C2H6N, bonded to 2 C, and to 2 Ir of the surface", "atoms_like_it_with_itself": 1, "bond_lengths_ang": {"C": [1.47, 1.47], "surface Ir": [2.1, 2.22]}, "height_over_the_clean_face's_outermost_heavy_atom_ang": 1.8, "binding_energy_eV": {"r²SCAN": 398.65, "RPBE": 398.72, "PBEsol": 398.91}, "shifts": [{"from": "free Ti(NMe2)4's N bonded to 2 C and Ti", "eV": {"r²SCAN": 1.38, "RPBE": 1.31, "PBEsol": 1.55}, "initial-state_part_in_r²SCAN_eV": 4.09, "final-state_part_in_r²SCAN_eV": -2.71}], "in_r²SCAN": {"bader_charge_without_and_with_the_hole_e": [-1.01, -1.1], "species'_gain_of_bader_electrons_with_the_hole": 0.78, "correction_for_the_hole's_images_already_included_eV": -0.01}}, {"line": "C 1s", "atom": "C3", "which_is": "C in C2H6N, bonded to 3 H and N", "atoms_like_it_with_itself": 2, "bond_lengths_ang": {"H": [1.1, 1.1, 1.1], "N": [1.47]}, "height_over_the_clean_face's_outermost_heavy_atom_ang": 2.7, "binding_energy_eV": {"r²SCAN": 285.06, "RPBE": 285.06, "PBEsol": 285.04}, "shifts": [{"from": "free Ti(NMe2)4's C bonded to 3 H and N (the mean of 8 such atoms, at 290.83 eV in r²SCAN, which lie from 290.77 to 290.88)", "eV": {"r²SCAN": -0.21, "RPBE": -0.34, "PBEsol": -0.12}, "initial-state_part_in_r²SCAN_eV": 2.21, "final-state_part_in_r²SCAN_eV": -2.42}], "in_r²SCAN": {"bader_charge_without_and_with_the_hole_e": [0.33, -0.77], "species'_gain_of_bader_electrons_with_the_hole": 0.64, "range_of_the_like_atoms'_initial-state_shifts_from_this_one_eV": [0.0, 0.1], "correction_for_the_hole's_images_already_included_eV": -0.02}}, {"line": "N 1s", "atom": "N4", "which_is": "N in C6H18N3Ti, bonded to 2 C and Ti, and to Ir of the surface", "atoms_like_it_with_itself": 2, "bond_lengths_ang": {"C": [1.46, 1.47], "Ti": [2.04], "surface Ir": [2.17]}, "height_over_the_clean_face's_outermost_heavy_atom_ang": 2.3, "binding_energy_eV": {"r²SCAN": 398.58, "RPBE": 398.61, "PBEsol": 398.76}, "shifts": [{"from": "free Ti(NMe2)4's N bonded to 2 C and Ti", "eV": {"r²SCAN": 1.31, "RPBE": 1.2, "PBEsol": 1.41}, "initial-state_part_in_r²SCAN_eV": 3.58, "final-state_part_in_r²SCAN_eV": -2.27}], "in_r²SCAN": {"bader_charge_without_and_with_the_hole_e": [-1.17, -1.17], "species'_gain_of_bader_electrons_with_the_hole": 0.73, "correction_for_the_hole's_images_already_included_eV": -0.01}}, {"line": "N 1s", "atom": "N5", "which_is": "N in C6H18N3Ti, bonded to 2 C and Ti", "atoms_like_it_with_itself": 1, "bond_lengths_ang": {"C": [1.44, 1.45], "Ti": [1.92]}, "height_over_the_clean_face's_outermost_heavy_atom_ang": 3.7, "doubt": "With a hole in every cell the work function is under 2 eV, so the species probably draws too many electrons. In one such test, putting the holes twice as far apart cut those by 30%, and the line by 0.11 eV.", "binding_energy_eV": {"r²SCAN": 397.79, "RPBE": 397.79, "PBEsol": 397.94}, "shifts": [{"from": "free Ti(NMe2)4's N bonded to 2 C and Ti", "eV": {"r²SCAN": 0.51, "RPBE": 0.37, "PBEsol": 0.58}, "initial-state_part_in_r²SCAN_eV": 2.28, "final-state_part_in_r²SCAN_eV": -1.77}], "in_r²SCAN": {"bader_charge_without_and_with_the_hole_e": [-1.26, -1.18], "species'_gain_of_bader_electrons_with_the_hole": 0.73, "correction_for_the_hole's_images_already_included_eV": -0.08}}, {"line": "C 1s", "atom": "C6", "which_is": "C in C6H18N3Ti, bonded to 3 H and N", "atoms_like_it_with_itself": 6, "bond_lengths_ang": {"H": [1.09, 1.1, 1.1], "N": [1.46]}, "height_over_the_clean_face's_outermost_heavy_atom_ang": 2.9, "binding_energy_eV": {"r²SCAN": 285.29, "RPBE": 285.27, "PBEsol": 285.22}, "shifts": [{"from": "free Ti(NMe2)4's C bonded to 3 H and N (the mean of 8 such atoms, at 290.83 eV in r²SCAN, which lie from 290.77 to 290.88)", "eV": {"r²SCAN": 0.03, "RPBE": -0.12, "PBEsol": 0.07}, "initial-state_part_in_r²SCAN_eV": 2.23, "final-state_part_in_r²SCAN_eV": -2.2}], "in_r²SCAN": {"bader_charge_without_and_with_the_hole_e": [0.32, -0.8], "species'_gain_of_bader_electrons_with_the_hole": 0.61, "range_of_the_like_atoms'_initial-state_shifts_from_this_one_eV": [-0.3, 0.28], "correction_for_the_hole's_images_already_included_eV": -0.02}}, {"line": "Ir 4f7/2", "atom": "Ir7", "which_is": "surface Ir bonded to 9 Ir, and to N and Ti of the species", "atoms_like_it_with_itself": 2, "bond_lengths_ang": {"Ir": "2.67 to 2.86", "species N": [2.16], "species Ti": [2.69]}, "height_over_the_clean_face's_outermost_heavy_atom_ang": 0.2, "binding_energy_eV": {"r²SCAN": 60.72, "RPBE": 60.71, "PBEsol": 60.71}, "shifts": [{"from": "the substrate's own line", "eV": {"r²SCAN": -0.09, "RPBE": -0.1, "PBEsol": -0.1}, "initial-state_part_in_r²SCAN_eV": -0.22, "final-state_part_in_r²SCAN_eV": 0.13}], "in_r²SCAN": {"bader_charge_without_and_with_the_hole_e": [0.01, -0.14], "correction_for_the_hole's_images_already_included_eV": 0.0}}, {"line": "Ir 4f7/2", "atom": "Ir8", "which_is": "surface Ir bonded to 9 Ir, and to Ti of the species", "atoms_like_it_with_itself": 1, "bond_lengths_ang": {"Ir": "2.68 to 2.81", "species Ti": [2.47]}, "height_over_the_clean_face's_outermost_heavy_atom_ang": 0.1, "binding_energy_eV": {"r²SCAN": 60.41, "RPBE": 60.41, "PBEsol": 60.42}, "shifts": [{"from": "the substrate's own line", "eV": {"r²SCAN": -0.4, "RPBE": -0.4, "PBEsol": -0.39}, "initial-state_part_in_r²SCAN_eV": -0.53, "final-state_part_in_r²SCAN_eV": 0.13}], "in_r²SCAN": {"bader_charge_without_and_with_the_hole_e": [-0.37, -0.49], "correction_for_the_hole's_images_already_included_eV": 0.0}}, {"line": "Ir 4f7/2", "atom": "Ir9", "which_is": "surface Ir bonded to 9 Ir, and to N of the species", "atoms_like_it_with_itself": 2, "bond_lengths_ang": {"Ir": "2.63 to 2.80", "species N": [2.22]}, "height_over_the_clean_face's_outermost_heavy_atom_ang": 0.1, "binding_energy_eV": {"r²SCAN": 60.53, "RPBE": 60.53, "PBEsol": 60.55}, "shifts": [{"from": "the substrate's own line", "eV": {"r²SCAN": -0.28, "RPBE": -0.28, "PBEsol": -0.26}, "initial-state_part_in_r²SCAN_eV": -0.33, "final-state_part_in_r²SCAN_eV": 0.05}], "in_r²SCAN": {"bader_charge_without_and_with_the_hole_e": [0.08, -0.07], "range_of_the_like_atoms'_initial-state_shifts_from_this_one_eV": [0.0, 0.13], "correction_for_the_hole's_images_already_included_eV": 0.0}}], "agreement_of_the_functionals": {"shifts_whose_sign_they_agree_on": 6, "shifts_whose_sign_they_disagree_on": 0, "other_shifts_within_0.1_eV_of_zero_in_one_or_more": 3, "their_mean_span": "0.16 eV, or 33% of the shifts' mean size"}, "clean_face's_top_atoms'_binding_energies_in_r²SCAN_eV": ["Ir bonded to 9 Ir, 0.0 Å deep: 60.34", "Ir bonded to 12 Ir, 2.2 Å deep: 60.96"], "structure": {"about": "In Å, with z along the outward normal. The atoms with lines are numbered, and the rest of the species and the slab's nearest atoms follow.", "cell_ang": [[10.844, 0.0, 0.0], [-5.422, 9.391, 0.0], [0.0, 0.0, 23.0]], "atoms": ["Ti1 0.00 0.00 0.00", "N2 -0.46 -4.31 -0.37", "C3 -1.50 -3.79 0.52", "N4 1.90 -0.71 0.16", "N5 -1.13 -0.49 1.47", "C6 3.06 -0.02 0.72", "Ir7 0.26 1.79 -1.99", "Ir8 -1.11 -0.65 -2.11", "Ir9 0.26 -3.07 -2.07", "C 1.86 -2.04 0.77", "H 2.70 -2.66 0.42", "H 1.93 -1.95 1.87", "H 0.94 -2.55 0.50", "H 3.97 -0.61 0.55", "H 2.93 0.11 1.80", "H 3.21 0.95 0.25", "C 0.49 -5.03 0.49", "H -1.07 -3.10 1.25", "H -2.28 -3.24 -0.04", "H -1.99 -4.62 1.04", "H 0.74 -4.43 1.37", "H 1.42 -5.27 -0.04", "H 0.04 -5.98 0.82", "C -2.55 -0.71 1.60", "C -0.47 -0.36 2.75", "H -3.01 -0.83 0.62", "H -3.04 0.13 2.12", "H -2.76 -1.62 2.19", "H 0.59 -0.09 2.63", "H -0.94 0.42 3.38", "H -0.50 -1.30 3.33", "C -1.19 2.56 0.67", "N 0.08 2.03 0.15", "C 1.15 2.78 0.80", "H -1.31 3.62 0.38", "H -2.05 2.01 0.28", "H -1.18 2.48 1.77", "H 2.12 2.50 0.41", "H 1.01 3.85 0.61", "H 1.12 2.61 1.89", "Ir -1.05 -5.34 -2.09", "Ir 1.71 -0.67 -2.01", "Ir 1.69 -5.37 -2.24", "Ir -2.48 -2.95 -2.23", "Ir -2.46 1.69 -2.21", "Ir 3.01 1.73 -2.20", "Ir -1.07 4.10 -2.22", "Ir 3.02 -3.00 -2.20", "Ir 1.63 4.08 -2.21", "Ir -3.79 -0.63 -2.20", "Ir 0.28 0.14 -4.29", "Ir 0.27 -4.54 -4.38", "Ir -1.06 -2.20 -4.36", "Ir 1.60 -2.20 -4.29", "Ir -2.42 0.15 -4.38", "Ir 1.62 2.47 -4.34", "Ir -6.46 -0.65 -2.21", "Ir -1.07 2.48 -4.36", "Ir -5.14 1.70 -2.20"]}, "run_times": ["the ground state of a slab in VASP, in PBEsol and then RPBE and then r²SCAN (101 atoms): 2,738 s on 16 vCPUs (AMD EPYC).", "a core hole of a slab in VASP, in PBEsol and then RPBE and then r²SCAN, 9 runs (101 atoms): 1,992 to 3,792 s each on 16 vCPUs (AMD EPYC, Intel Xeon)."]}